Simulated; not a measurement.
{"formula": "C8H9F8N4NiP", "space_group": "C2/c", "property": "altermagnetism and spin splitting", "method": {"name": "r²SCAN+rVV10", "program": "dft", "known_error": "Its classing of a given order agreed with a second analysis for all 137 antiferromagnets in our tests, so it is as sure as the calculated order and structure."}, "notes": ["The remaining notes are on the crystal's structure and ground state.", "Without a U, the gap in r²SCAN+rVV10 of a compound with moments on an open d shell can be several times too narrow.", "r²SCAN+rVV10 can choose the wrong magnetic order, or give one to a crystal that really has none."], "caution": "The crystal's structure or ground state is in some doubt; see the notes after the results.", "values": {"is_altermagnet": false, "largest_spin_moment_within_a_sphere_μB": 1.66, "best_other_order_less_best_altermagnet_meV_per_magnetic_atom": -3.0}, "structure": {"cell": {"a": 9.93, "b": 9.668, "c": 12.109, "beta": 100.53}, "sites": [["Ni", "4a", 0, 0, 0], ["C", "8f", 0.1638, 0.2528, 0.0723], ["C", "8f", 0.1869, 0.1947, 0.4039], ["C", "8f", 0.2108, 0.2079, 0.5944], ["C", "8f", 0.2349, 0.1481, 0.9247], ["P", "4e", 0, 0.5523, 0.25], ["N", "8f", 0.1474, 0.1519, 0.498], ["N", "8f", 0.1485, 0.1505, 0.9971], ["H", "4e", 0, -0.0026, 0.25], ["H", "8f", 0.0941, 0.2571, 0.1311], ["H", "8f", 0.1367, 0.1508, 0.3251], ["H", "8f", 0.1788, 0.1744, 0.6705], ["H", "8f", 0.225, 0.0661, 0.8629], ["F", "4e", 0, 0.3834, 0.25], ["F", "4e", 0, 0.7197, 0.25], ["F", "8f", 0.0085, 0.4489, 0.8842], ["F", "8f", 0.0465, 0.0052, 0.1716], ["F", "8f", 0.1656, 0.4486, 0.7679]], "relaxed_in": "r²SCAN+rVV10", "starting_structure": "a measured one from the Crystallography Open Database"}, "ground_state": {"method": "r²SCAN+rVV10", "program": "dft", "energy_above_hull_meV_per_atom": 179, "magnetic_order": "antiferromagnetic"}, "notes_on_the_results": {"notes": ["In the calculated order, spins are opposed in all of the Ni–Ni pairs at 6.05 Å and in all at 6.93 Å. The real crystal's pattern can be another.", "It isn't an altermagnet, since a translation takes one spin's atoms to the other's, which makes the two spins' bands the same at every k-point. Of the orders that were searched, the best altermagnet lies 3 meV per Ni higher. That compares the best order of each sort on the structure and k-points of the search's rougher runs, and so leaves out what each gains by relaxing.", "The remaining notes are on the crystal's structure and ground state.", "Its volume ends 7% smaller than in the measured structure from which it began."]}}